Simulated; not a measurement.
{"subject": "A step of wet etching: the Si–Si bond of SiH(SiH₃)₂–SiH₃, attacked in water by HF₂⁻, with 1 further water molecule", "context": "The cluster is a free molecule that stands for one site of silicon, with no lattice to hold it. The etchant is met in buffered and dilute HF. Clusters and etchants are crossed systematically, so this needn't be a workable etch, and one step's rate isn't a film's etch rate.", "cluster_smiles": "[SiH3][SiH:1]([SiH3])[SiH3:2]", "etchant_smiles": "[F-:3].F", "numbered_atoms": "1 is the centre, 2 leaves it, and 3 or an atom like it attacks. Protons on N, O, S and halogens are free to move, so the names are of the starting forms.", "total_charge": -1, "method": {"search": "A learned potential (OrbMol-v2), with a correction for the solvent that we fitted to DFT, searched at random for the complexes, intermediates and saddles, with protons passing directly or by way of the other molecules. It kept only paths on which the named etchant breaks the named bond, though a water may bind the centre too, and which leave the cluster's other bonds whole. So an attack by another of the molecules, on another bond or on a capping group may be faster. Most of that search ran on a quicker network that we taught to copy the potential, which then refined the lowest. All structures are closed shells, so no path by way of radicals, or of the solid's own electrons and holes, was searched.", "structures_and_vibrations": "B3LYP-D4 in PySCF, in a C-PCM continuum of water with SMD's radii (but at least 2 Å for metals), then converged the lowest candidates, followed each saddle downhill to both its ends by relaxations in short steps, and gave the vibrations, by differences of its forces. Its basis is def2-SVP on H to F, and def2-TZVP on heavier atoms without the main groups' f functions, with diffuse functions on N, chalcogens and halogens. Every structure, vibration and energy here is from DFT or beyond. ", "energies": "Final energies are single points by PySCF, in the def2-TZVPD basis with density fitting, in SMD's continuum of water at 25 °C, with SMD18's radii for Br and I and at least 2 Å for each metal. Elements past Kr have def2's scalar-relativistic core potentials, and there is no other relativity, no spin–orbit coupling and no counterpoise correction. The second continuum is C-PCM, with 1.2 times the van der Waals radii (1.32 Å for H, and at least 2.4 Å for metals) and no surface tensions. The values in a vacuum are on the same structures. There most ions with two or more negative charges don't bind their last electrons, which only the basis holds in. CCSD(T) is a composite estimate of its basis limit in a vacuum, with ωB97M-V's solvation energy added: Hartree–Fock in quadruple zeta, MP2's correlation extrapolated from triple and quadruple zeta (both by PySCF), and Psi4's DLPNO-CCSD(T) less its local MP2 in triple zeta, with its normal cut-offs, but for a tight one on pairs and looser ones on triples. The bases are jun-cc-pV(n+d)Z for H, B to F and Al to Cl, cc-pwCVnZ for the d block, and aug-cc-pwCVnZ less its highest diffuse shell for the heavier p block, with core potentials from Cu on. The d block's outer cores and the heavier p block's d shells are correlated, and other cores are frozen. On 14 small reactions of ours, the local approximation was 0.014 eV (0.6% of their mean size) from canonical CCSD(T) on average, and at most 0.04 eV (3%), and bound every complex a little too weakly.", "charges_and_bond_orders": "Charges, Wiberg's bond orders (both in intrinsic atomic orbitals) and frontier levels are ωB97M-V's in SMD. Atoms are numbered by their lines in that point's own structure, and angles are in degrees.", "free_energies": "A free energy adds to each method's energy the zero-point and thermal terms of a rigid rotor and harmonic oscillator, with Grimme's free-rotor entropy for soft modes, at 1 mol/L. Each state is the lowest arrangement that was found for it, with no symmetry number or entropy of conformers, so values are for one bond. Changes of conformer and of hydrogen bonds, the moves of protons away from an intermediate's centre or within the reactants' and products' complexes, and a metal's uptake of water are all taken to be fast.", "barriers_and_rates": "The barrier is the largest rise in free energy along the path, from the separate reactants, their complex, or any intermediate that is reached before that rise's top. B3LYP-D4, with estimated thermal terms, judges which minima off the path are so reached. But where such a minimum seemed deep enough to raise the barrier, and its way in lay within about 30 kJ/mol of that top, ωB97M-V at 25 °C settles it for all methods. Every method's barrier is along the path that is lowest by ωB97M-V, which needn't be its own lowest. Rates are Eyring's, with no tunnelling or recrossing. The continuum is that of pure water at 25 °C at every temperature, which is a rough stand-in for a hot or concentrated bath, and its own entropy is counted in the energy. Bringing molecules together costs a gas's entropy here, so a barrier from the separate reactants probably grows too fast with temperature, by roughly 15 kJ/mol in 100 K, and these rates give no reliable activation energy."}, "known_errors": "These calculations missed their check against measurements, in every method. On 31 measured rates of molecules in water, ωB97M-V's barriers are 13 kJ/mol (17%) off on average, which is over a hundredfold in rate. It orders 49 of 53 clearly different pairs of molecules' rates rightly, but its differences are about as far off as the measured ones are large. Against 19 etch rates of Si, Ge and their compounds, each taken as one site's barrier, it's 27 kJ/mol (30%) off, and orders only 16 of 21 clear pairs rightly, so it doesn't predict selectivities. Its 22 activation energies are 30 kJ/mol (51%) too low on average. No molecule tested an oxidation, fluoride's attack on Si, or any bond of Si or Ge but Si–O, and nothing tested HfO₂, ZrO₂, a low-k film or any III–V compound but AlN. For Si–Si and Si–H bonds, ωB97M-V's barriers are 4 kJ/mol (5%) off on average against five etch rates of silicon, in baths with no oxidant. The continuum alone hydrates a small ion too weakly, so with few waters the separate reactants lie too high, by tens of kJ/mol where there are none, and the levels above them are too low. The barrier can still be much higher, with so little water to carry a proton or hydrate the group that leaves. In our own tests, three new searches in place of the one, with an earlier and less thorough way of following them up, moved 102 barriers by 4 kJ/mol (6%) on average, 13 of them by over 10, and by at most 26. Converging and vibrating the structures again in a triple-zeta basis on every atom moved 21 smaller cases' barriers by 1.2 kJ/mol (1.4%) on average, and by at most 4. The forces leave out the grid's response. Adding it, on a finer grid, moved 34 structures' free energies by 0.3 kJ/mol on average (0.4% of a typical barrier), and by at most 3.", "separate_reactants": {"about": "The zero of every level is the cluster alone at 1 mol/L, and the etchant together with its waters at 1 mol/L, each in the continuum.", "cluster": {"centre": "Si2", "centre's_charge": -0.0, "centre's_neighbours": [{"atoms": "Si2–Si4", "group": "SiH₃, which leaves", "length_ang": 2.346, "bond_order": 1.0, "charge": 0.41}, {"atoms": "Si2–Si1", "group": "SiH₃", "length_ang": 2.346, "bond_order": 1.0, "charge": 0.41, "angle_from_the_leaving_atom": 110}, {"atoms": "Si2–Si3", "group": "SiH₃", "length_ang": 2.346, "bond_order": 1.0, "charge": 0.41, "angle_from_the_leaving_atom": 110}, {"atoms": "Si2–H8", "group": "H", "length_ang": 1.491, "bond_order": 0.96, "charge": -0.09, "angle_from_the_leaving_atom": 109}], "highest_filled_eV": -9.767, "lowest_empty_eV": 1.078}, "etchant_with_its_waters": {"molecules": "HF₂⁻ + H₂O", "highest_filled_eV": -11.22, "imaginary_modes_counted_as_real_per_cm": ["16i"]}}, "mechanism": "associative: the centre takes a new group, and the bond breaks afterwards", "lowest_path_found": [{"point": "the reactants' complex", "molecules": "Si₄H₁₀ + HF₂⁻ + H₂O", "free_energy_at_25_C_kJ_per_mol": {"ωB97M-V": 32.0, "PBE0-D3(BJ)": 36.3, "r²SCAN-D4": 31.6, "LC-ωPBE-D3(BJ)": 36.3, "CCSD(T)": 35.4, "ωB97M-V in C-PCM": 37.2}, "energy_without_thermal_terms_by_ωB97M-V_kJ_per_mol": -18.8, "centre": "Si2", "centre's_charge": 0.0, "centre's_neighbours": [{"atoms": "Si2–Si4", "group": "SiH₃, which leaves", "length_ang": 2.345, "bond_order": 1.0, "charge": 0.43}, {"atoms": "Si2–Si1", "group": "SiH₃", "length_ang": 2.344, "bond_order": 1.0, "charge": 0.42, "angle_from_the_leaving_atom": 116}, {"atoms": "Si2–Si3", "group": "SiH₃", "length_ang": 2.346, "bond_order": 1.0, "charge": 0.41, "angle_from_the_leaving_atom": 109}, {"atoms": "Si2–H11", "group": "H", "length_ang": 1.494, "bond_order": 0.96, "charge": -0.1, "angle_from_the_leaving_atom": 107}]}, {"point": "saddle 1", "what": "Between the two ends of its descents, Si2–F6 forms.", "unstable_mode_per_cm": "82i", "that_mode_mostly_changes": ["Si2–F6"], "free_energy_at_25_C_kJ_per_mol": {"ωB97M-V": 67.9, "PBE0-D3(BJ)": 73.9, "r²SCAN-D4": 68.0, "LC-ωPBE-D3(BJ)": 79.0, "CCSD(T)": 78.6, "ωB97M-V in C-PCM": 66.9}, "energy_without_thermal_terms_by_ωB97M-V_kJ_per_mol": 12.5, "centre": "Si2", "centre's_charge": 0.26, "centre's_neighbours": [{"atoms": "Si2–Si4", "group": "SiH₃, which leaves", "length_ang": 2.342, "bond_order": 0.97, "charge": 0.38}, {"atoms": "Si2–Si1", "group": "SiH₃", "length_ang": 2.427, "bond_order": 0.87, "charge": 0.23, "angle_from_the_leaving_atom": 95}, {"atoms": "Si2–Si3", "group": "SiH₃", "length_ang": 2.339, "bond_order": 0.98, "charge": 0.37, "angle_from_the_leaving_atom": 119}, {"atoms": "Si2–F6", "group": "F", "length_ang": 2.077, "bond_order": 0.18, "charge": -0.7, "hydrogen_bonds_accepted": 1, "angle_from_the_leaving_atom": 85}, {"atoms": "Si2–H11", "group": "H", "length_ang": 1.488, "bond_order": 0.92, "charge": -0.13, "angle_from_the_leaving_atom": 120}]}, {"point": "intermediate 1", "what": "an adduct", "molecules": "Si₄H₁₀F⁻ + HF + H₂O", "free_energy_at_25_C_kJ_per_mol": {"ωB97M-V": 63.5, "PBE0-D3(BJ)": 68.6, "r²SCAN-D4": 64.6, "LC-ωPBE-D3(BJ)": 75.9, "CCSD(T)": 73.3, "ωB97M-V in C-PCM": 62.1}, "energy_without_thermal_terms_by_ωB97M-V_kJ_per_mol": 10.2, "centre": "Si2", "centre's_charge": 0.33, "centre's_neighbours": [{"atoms": "Si2–Si4", "group": "SiH₃, which leaves", "length_ang": 2.342, "bond_order": 0.97, "charge": 0.35}, {"atoms": "Si2–Si1", "group": "SiH₃", "length_ang": 2.466, "bond_order": 0.82, "charge": 0.19, "angle_from_the_leaving_atom": 91}, {"atoms": "Si2–Si3", "group": "SiH₃", "length_ang": 2.341, "bond_order": 0.97, "charge": 0.35, "angle_from_the_leaving_atom": 117}, {"atoms": "Si2–F5", "group": "F", "length_ang": 1.937, "bond_order": 0.24, "charge": -0.68, "hydrogen_bonds_accepted": 1, "angle_from_the_leaving_atom": 91}, {"atoms": "Si2–H11", "group": "H", "length_ang": 1.491, "bond_order": 0.91, "charge": -0.14, "angle_from_the_leaving_atom": 121}]}, {"point": "held point 1", "what": "No lower saddle was found for this part, in which Si2–Si4 breaks. In its place this is the structure relaxed with Si2–Si4 held apart, from which DFT falls to the bonded side when it's let go.", "force_left_on_that_bond_eV_per_ang": 0.09, "free_energy_at_25_C_kJ_per_mol": {"ωB97M-V": 115.5, "PBE0-D3(BJ)": 127.1, "r²SCAN-D4": 121.8, "LC-ωPBE-D3(BJ)": 140.0, "CCSD(T)": 125.9, "ωB97M-V in C-PCM": 114.3}, "energy_without_thermal_terms_by_ωB97M-V_kJ_per_mol": 68.5, "centre": "Si2", "centre's_charge": 0.72, "centre's_neighbours": [{"atoms": "Si2–Si4", "group": "SiH₃, which leaves", "length_ang": 4.217, "bond_order": 0, "charge": -0.26}, {"atoms": "Si2–Si1", "group": "SiH₃", "length_ang": 2.355, "bond_order": 0.97, "charge": 0.37, "angle_from_the_leaving_atom": 67}, {"atoms": "Si2–Si3", "group": "SiH₃", "length_ang": 2.357, "bond_order": 0.97, "charge": 0.36, "angle_from_the_leaving_atom": 62}, {"atoms": "Si2–F6", "group": "F", "length_ang": 1.657, "bond_order": 0.58, "charge": -0.6, "hydrogen_bonds_accepted": 0, "angle_from_the_leaving_atom": 156}, {"atoms": "Si2–H11", "group": "H", "length_ang": 1.485, "bond_order": 0.93, "charge": -0.14, "angle_from_the_leaving_atom": 99}]}, {"point": "intermediate 2", "what": "an intermediate with the bond broken and a new group on the centre", "molecules": "Si₃H₇F + SiH₃⁻ + HF + H₂O", "free_energy_at_25_C_kJ_per_mol": {"ωB97M-V": 97.9, "PBE0-D3(BJ)": 108.6, "r²SCAN-D4": 103.1, "LC-ωPBE-D3(BJ)": 117.5, "CCSD(T)": 112.0, "ωB97M-V in C-PCM": 102.6}, "energy_without_thermal_terms_by_ωB97M-V_kJ_per_mol": 62.8, "centre": "Si2", "centre's_charge": 0.67, "centre's_neighbours": [{"atoms": "Si2–Si4", "group": "SiH₃, which leaves", "length_ang": 3.691, "bond_order": 0.05, "charge": 0.0}, {"atoms": "Si2–Si1", "group": "SiH₃", "length_ang": 2.351, "bond_order": 0.97, "charge": 0.37, "angle_from_the_leaving_atom": 78}, {"atoms": "Si2–Si3", "group": "SiH₃", "length_ang": 2.353, "bond_order": 0.97, "charge": 0.37, "angle_from_the_leaving_atom": 80}, {"atoms": "Si2–F6", "group": "F", "length_ang": 1.679, "bond_order": 0.54, "charge": -0.59, "hydrogen_bonds_accepted": 1, "angle_from_the_leaving_atom": 172}, {"atoms": "Si2–H11", "group": "H", "length_ang": 1.482, "bond_order": 0.93, "charge": -0.13, "angle_from_the_leaving_atom": 70}]}, {"point": "saddle 2", "what": "Between the two ends of its descents, H18 moves from F5 to Si4.", "unstable_mode_per_cm": "561i", "that_mode_mostly_changes": ["F5–H18", "Si4–H18"], "free_energy_at_25_C_kJ_per_mol": {"ωB97M-V": 95.9, "PBE0-D3(BJ)": 106.7, "r²SCAN-D4": 99.8, "LC-ωPBE-D3(BJ)": 114.1, "CCSD(T)": 110.5, "ωB97M-V in C-PCM": 101.1}, "energy_without_thermal_terms_by_ωB97M-V_kJ_per_mol": 65.0, "note": "By ωB97M-V, with the thermal terms, it lies under a neighbouring minimum, and so is no barrier from that side.", "centre": "Si2", "centre's_charge": 0.68, "centre's_neighbours": [{"atoms": "Si2–Si4", "group": "SiH₃, which leaves", "length_ang": 3.697, "bond_order": 0.05, "charge": 0.07}, {"atoms": "Si2–Si1", "group": "SiH₃", "length_ang": 2.352, "bond_order": 0.97, "charge": 0.37, "angle_from_the_leaving_atom": 78}, {"atoms": "Si2–Si3", "group": "SiH₃", "length_ang": 2.354, "bond_order": 0.97, "charge": 0.37, "angle_from_the_leaving_atom": 81}, {"atoms": "Si2–F6", "group": "F", "length_ang": 1.676, "bond_order": 0.54, "charge": -0.59, "hydrogen_bonds_accepted": 1, "angle_from_the_leaving_atom": 171}, {"atoms": "Si2–H11", "group": "H", "length_ang": 1.482, "bond_order": 0.93, "charge": -0.14, "angle_from_the_leaving_atom": 69}], "other_changing_bonds": [{"atoms": "Si4–H18", "length_ang": 1.837, "bond_order": 0.56}, {"atoms": "F5–H18", "length_ang": 1.163, "bond_order": 0.37}], "other_imaginary_modes_counted_as_real_per_cm": ["6i"]}, {"point": "the products' complex", "molecules": "Si₃H₇F₂⁻ + SiH₄ + H₂O", "free_energy_at_25_C_kJ_per_mol": {"ωB97M-V": -55.7, "PBE0-D3(BJ)": -18.0, "r²SCAN-D4": -36.8, "LC-ωPBE-D3(BJ)": -31.9, "CCSD(T)": -40.7, "ωB97M-V in C-PCM": -51.5}, "energy_without_thermal_terms_by_ωB97M-V_kJ_per_mol": -105.9, "centre": "Si2", "centre's_charge": 0.81, "centre's_neighbours": [{"atoms": "Si2–Si4", "group": "SiH₄, which leaves", "length_ang": 4.207, "bond_order": 0, "charge": 0.58}, {"atoms": "Si2–Si1", "group": "SiH₃", "length_ang": 2.353, "bond_order": 0.95, "charge": 0.32}, {"atoms": "Si2–Si3", "group": "SiH₃", "length_ang": 2.353, "bond_order": 0.95, "charge": 0.32}, {"atoms": "Si2–F5", "group": "F", "length_ang": 1.76, "bond_order": 0.43, "charge": -0.67, "hydrogen_bonds_accepted": 0}, {"atoms": "Si2–F6", "group": "F", "length_ang": 1.877, "bond_order": 0.34, "charge": -0.66, "hydrogen_bonds_accepted": 1}, {"atoms": "Si2–H11", "group": "H", "length_ang": 1.488, "bond_order": 0.91, "charge": -0.18}]}], "barrier": {"at_25_C_kJ_per_mol": {"ωB97M-V": 115.5, "PBE0-D3(BJ)": 127.1, "r²SCAN-D4": 121.8, "LC-ωPBE-D3(BJ)": 140.0, "CCSD(T)": 125.9, "ωB97M-V in C-PCM": 114.3}, "range_over_the_methods_kJ_per_mol": 25.7, "that_range_as_percent_of_ωB97M-V's_barrier": 22, "by_ωB97M-V_it_runs": "from the separate reactants to held point 1", "its_parts_by_ωB97M-V_kJ_per_mol": {"energy_in_a_vacuum": -7.1, "the_continuum": 75.5, "zero_point_energy": 0.5, "thermal_enthalpy": 1.9, "minus_T_times_entropy": 44.7}, "the_same_rise_by_the_structures'_B3LYP-D4_kJ_per_mol": 137.3}, "rates": [{"celsius": 25, "barrier_by_ωB97M-V_kJ_per_mol": 115.5, "log10_of_the_rate_per_second_with_1_mol_per_L_of_etchant": {"ωB97M-V": -7.5, "PBE0-D3(BJ)": -9.5, "r²SCAN-D4": -8.6, "LC-ωPBE-D3(BJ)": -11.7, "CCSD(T)": -9.3, "ωB97M-V in C-PCM": -7.2}, "log10_of_the_dilute_rate_constant_from_the_separate_reactants_by_ωB97M-V_L_per_mol_s": -7.5}, {"celsius": 80, "barrier_by_ωB97M-V_kJ_per_mol": 124.1, "log10_of_the_rate_per_second_with_1_mol_per_L_of_etchant": {"ωB97M-V": -5.5, "PBE0-D3(BJ)": -7.2, "r²SCAN-D4": -6.4, "LC-ωPBE-D3(BJ)": -9.1, "CCSD(T)": -7.0, "ωB97M-V in C-PCM": -5.3}}], "another_path": {"mechanism": "associative: the centre takes a new group, and the bond breaks afterwards", "points": ["the reactants' complex", "saddle 1", "intermediate 1", {"point": "saddle 3", "what": "Between the two ends of its descents, Si2–O7 forms, Si2–Si4 breaks and H19 moves from O7 to Si4.", "unstable_mode_per_cm": "1223i", "that_mode_mostly_changes": ["O7–H19", "Si4–H19"], "free_energy_at_25_C_kJ_per_mol": {"ωB97M-V": 118.6, "PBE0-D3(BJ)": 125.7, "r²SCAN-D4": 114.0, "LC-ωPBE-D3(BJ)": 134.8, "CCSD(T)": 134.6, "ωB97M-V in C-PCM": 119.3}, "energy_without_thermal_terms_by_ωB97M-V_kJ_per_mol": 83.8, "centre": "Si2", "centre's_charge": 0.72, "centre's_neighbours": [{"atoms": "Si2–Si4", "group": "SiH₃, which leaves", "length_ang": 3.979, "bond_order": 0, "charge": -0.02}, {"atoms": "Si2–Si1", "group": "SiH₃", "length_ang": 2.354, "bond_order": 0.97, "charge": 0.37, "angle_from_the_leaving_atom": 69}, {"atoms": "Si2–Si3", "group": "SiH₃", "length_ang": 2.355, "bond_order": 0.97, "charge": 0.37, "angle_from_the_leaving_atom": 70}, {"atoms": "Si2–F5", "group": "F", "length_ang": 1.655, "bond_order": 0.59, "charge": -0.6, "hydrogen_bonds_accepted": 0, "angle_from_the_leaving_atom": 167}, {"atoms": "Si2–H11", "group": "H", "length_ang": 1.486, "bond_order": 0.92, "charge": -0.14, "angle_from_the_leaving_atom": 88}], "other_changing_bonds": [{"atoms": "Si4–H19", "length_ang": 1.863, "bond_order": 0.54}, {"atoms": "O7–H19", "length_ang": 1.228, "bond_order": 0.4}]}, "the products' complex"], "barrier_at_25_C_kJ_per_mol": {"ωB97M-V": 118.6, "PBE0-D3(BJ)": 125.7, "r²SCAN-D4": 114.0, "LC-ωPBE-D3(BJ)": 134.8, "CCSD(T)": 134.6, "ωB97M-V in C-PCM": 119.3}}, "net_reaction": {"about": "That bond's reaction with the neutral reagent, between separate molecules in the continuum with no explicit water, each at 1 mol/L but for water, which is pure. Against eight measured equilibria, ωB97M-V's net reactions are 28 kJ/mol (109%) too favourable for the four in which HF replaces a borate's OH, and 6 (47%) off on average for the rest. Against the NBS tables (Wagman et al., J. Phys. Chem. Ref. Data 11, Suppl. 2, 1982), ωB97M-V in SMD hydrates a lone HF 14 kJ/mol (43%) too weakly, and a water 4 kJ/mol (16%) too strongly, which by itself makes the side with HF too high.", "smiles": "F + [SiH3][SiH]([SiH3])[SiH3] >> F[SiH]([SiH3])[SiH3] + [SiH4]", "free_energy_at_25_C_kJ_per_mol": {"ωB97M-V": -92.4, "PBE0-D3(BJ)": -68.5, "r²SCAN-D4": -85.0, "LC-ωPBE-D3(BJ)": -76.4, "CCSD(T)": -84.6, "ωB97M-V in C-PCM": -93.7}, "energy_without_thermal_terms_by_ωB97M-V_kJ_per_mol": -83.6}, "starts_in_the_search": 9654, "doubts": ["Some of these results are doubtful; see the notes after them."], "series": ["Si–SiH₃, with H or SiH₃ on the centre, in which what changes is the number of SiH₃ groups on the centre", "SiH–SiH₃, with SiH₃ or GeH₃ on the centre, in which what changes is the number of GeH₃ groups on the centre", "MH with three M′H₃ groups, one of which leaves, in which what changes is the elements M and M′", "SiH–SiH₃, with SiH₃ or OSiH₃ on the centre, in which what changes is the number of OSiH₃ groups on the centre", "SiH(SiH₃)₂–SiH₃ with each etchant"], "structures_ang": {"the separate cluster": ["Si -0.854 -2.035 -0.219", "Si -0.554 0.232 0.304", "Si -0.176 1.452 -1.663", "Si 1.281 0.477 1.745", "H 0.366 -2.557 -0.890", "H -1.093 -2.835 1.012", "H -2.010 -2.222 -1.136", "H -1.780 0.748 0.977", "H 1.048 0.942 -2.337", "H 0.017 2.896 -1.365", "H -1.322 1.314 -2.602", "H 1.491 1.907 2.096", "H 1.077 -0.292 3.001", "H 2.510 -0.028 1.078"], "the reactants' complex": ["Si 1.285 0.201 -1.664", "Si 0.242 -1.454 -0.372", "Si -2.006 -1.624 -1.021", "Si 0.343 -1.173 1.954", "F 2.502 3.368 0.510", "F 0.975 1.734 1.050", "O -1.548 2.311 0.600", "H 1.463 -0.354 -3.038", "H 2.634 0.552 -1.154", "H 0.453 1.422 -1.790", "H 0.896 -2.757 -0.695", "H -2.704 -2.707 -0.278", "H -2.131 -1.901 -2.478", "H -2.708 -0.343 -0.735", "H -0.647 -0.184 2.441", "H -0.007 -2.486 2.571", "H 1.703 -0.814 2.427", "H -1.944 1.540 0.169", "H -0.599 2.060 0.750", "H 1.797 2.607 0.754"], "saddle 1": ["Si 0.218 -1.927 -2.305", "Si 0.514 -1.008 -0.077", "Si -1.779 -0.900 0.368", "Si 1.633 0.922 -0.792", "F -1.608 2.851 1.038", "F 0.904 -0.293 1.833", "O -0.192 1.803 2.719", "H -0.687 -1.132 -3.197", "H 1.503 -2.026 -3.074", "H -0.342 -3.318 -2.336", "H 1.291 -2.173 0.427", "H -2.435 -0.015 -0.636", "H -2.164 -0.406 1.718", "H -2.391 -2.251 0.204", "H 3.104 0.674 -0.799", "H 1.258 1.283 -2.190", "H 1.399 2.127 0.049", "H 0.261 0.968 2.365", "H -1.011 2.414 1.722", "H 0.526 2.407 2.965"], "intermediate 1": ["Si 0.818 3.024 0.029", "Si 0.749 0.603 -0.437", "Si -1.392 0.802 -1.362", "Si 0.882 0.109 1.848", "F 0.810 -1.284 -0.871", "F -0.651 -5.171 -0.962", "O -0.942 -2.950 0.010", "H 1.018 3.856 -1.206", "H 1.942 3.450 0.931", "H -0.398 3.623 0.674", "H 1.976 0.707 -1.278", "H -1.951 -0.421 -2.005", "H -2.344 1.202 -0.285", "H -1.435 1.887 -2.386", "H 0.589 -1.302 2.232", "H 2.244 0.422 2.371", "H -0.070 0.973 2.605", "H -0.257 -2.302 -0.326", "H -0.829 -2.968 0.973", "H -0.759 -4.260 -0.554"], "held point 1": ["Si 1.606 -1.321 1.195", "Si -0.531 -0.517 1.772", "Si -0.941 1.781 1.449", "Si 0.997 1.274 -1.727", "F -1.002 -3.093 -1.566", "F -0.670 -0.774 3.402", "O -1.601 -0.727 -1.674", "H 2.636 -0.273 1.398", "H 1.920 -2.457 2.108", "H 1.660 -1.813 -0.202", "H -1.600 -1.354 1.170", "H -1.933 2.021 0.373", "H -1.511 2.307 2.724", "H 0.306 2.531 1.168", "H 1.732 0.980 -3.033", "H 0.743 2.759 -1.964", "H 2.222 1.415 -0.838", "H -1.235 -2.118 -1.620", "H -0.790 -0.108 -1.609", "H -2.011 -0.513 -2.528"], "intermediate 2": ["Si 2.005 -0.796 0.794", "Si -0.298 -1.052 0.392", "Si -1.545 0.943 0.399", "Si 0.888 0.439 -2.770", "F -0.793 2.323 -4.399", "F -0.863 -1.931 1.705", "O -1.348 -0.588 4.194", "H 2.374 0.642 0.784", "H 2.335 -1.352 2.136", "H 2.816 -1.514 -0.221", "H -0.621 -1.950 -0.742", "H -2.380 1.054 -0.824", "H -2.444 0.982 1.586", "H -0.633 2.114 0.466", "H 0.379 0.204 -1.347", "H 1.064 -1.001 -3.194", "H 2.318 0.797 -2.433", "H -0.176 1.632 -3.806", "H -1.195 -1.107 3.385", "H -1.886 0.161 3.893"], "saddle 2": ["Si 2.094 -0.795 0.740", "Si -0.229 -0.996 0.423", "Si -1.420 1.034 0.484", "Si 0.891 0.449 -2.790", "F -0.999 2.058 -4.474", "F -0.777 -1.876 1.739", "O -1.743 -0.750 4.197", "H 2.488 0.636 0.748", "H 2.469 -1.392 2.052", "H 2.847 -1.500 -0.329", "H -0.607 -1.866 -0.715", "H -2.296 1.172 -0.707", "H -2.272 1.086 1.705", "H -0.475 2.179 0.524", "H 0.436 0.268 -1.344", "H 1.166 -0.990 -3.152", "H 2.289 0.963 -2.540", "H -0.263 1.435 -3.825", "H -1.415 -1.171 3.383", "H -2.183 0.055 3.883"], "the products' complex": ["Si -0.774 1.285 -1.497", "Si -1.352 0.380 0.596", "Si -0.208 -1.509 1.408", "Si 2.709 1.450 0.832", "F -0.405 1.537 1.524", "F -2.387 -0.845 -0.380", "O -1.588 -2.652 -2.191", "H 0.021 0.305 -2.291", "H 0.030 2.540 -1.436", "H -1.989 1.590 -2.309", "H -2.613 0.811 1.259", "H 0.811 -1.225 2.458", "H -1.155 -2.509 1.984", "H 0.502 -2.207 0.296", "H 2.212 2.813 0.532", "H 4.155 1.386 0.490", "H 1.990 0.447 0.013", "H -0.639 -2.761 -2.033", "H 2.550 1.149 2.273", "H -1.869 -1.984 -1.524"], "saddle 3": ["Si -0.455 -0.690 2.467", "Si -1.435 0.642 0.791", "Si -0.131 2.351 -0.169", "Si 2.068 -0.798 -0.427", "F -2.686 1.426 1.540", "F -1.147 -0.110 -3.469", "O -0.348 -1.825 -2.059", "H -1.540 -1.136 3.384", "H 0.532 0.091 3.254", "H 0.202 -1.889 1.893", "H -2.081 -0.200 -0.249", "H 0.633 1.867 -1.344", "H 0.805 2.914 0.836", "H -1.054 3.432 -0.612", "H 2.901 -1.840 0.287", "H 1.849 0.192 0.697", "H 3.124 -0.068 -1.228", "H -0.785 -0.907 -2.797", "H 0.588 -1.406 -1.382", "H -1.039 -2.046 -1.413"]}, "notes_on_the_results": {"doubts": ["The highest point of the climb is held point 1, and no saddle, so the barrier is only a rough one."]}, "run_times": ["search by a learned potential (OrbMol-v2) plus a model of solvation, 3 runs (11 to 20 atoms): 21 to 860 s each on 16 vCPUs (AMD EPYC, Intel Xeon).", "convergence of saddles, with the descents to their ends, by B3LYP-D4 in C-PCM water, in PySCF, 5 runs (20 atoms): 97 to 841 s each on 8 vCPUs (AMD EPYC, Intel Xeon).", "relaxation of the lowest candidates by B3LYP-D4 in C-PCM water, in PySCF, 5 runs (20 atoms): 36 to 359 s each on 8 vCPUs (AMD EPYC, Intel Xeon).", "vibrations by B3LYP-D4 in C-PCM water, in PySCF, 9 runs (14 to 20 atoms): 98 to 422 s each on 16 vCPUs (AMD EPYC, Intel Xeon).", "def2-TZVPD single points in PySCF, in four functionals in SMD water, and in ωB97M-V also in C-PCM and a vacuum, 14 runs (2 to 20 atoms): 11 to 502 s each on 4 vCPUs (AMD EPYC, Intel Xeon).", "relaxation of the lowest candidates by B3LYP-D4 in C-PCM water, in PySCF, 5 runs (2 to 14 atoms): 12 to 71 s each on 4 vCPUs (AMD EPYC).", "search by a learned potential (OrbMol-v2) plus a model of solvation, 3 runs (2 to 6 atoms): 11 to 308 s each on 4 vCPUs (AMD EPYC).", "vibrations by B3LYP-D4 in C-PCM water, in PySCF, 4 runs (2 to 11 atoms): 7 to 182 s each on 4 vCPUs (AMD EPYC)."]}